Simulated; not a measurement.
{"formula": "BaLaAuTeSe2", "space_group": "Cmcm", "property": "electronic permittivity and Born charges", "method": {"name": "HSE06 perturbation theory, with the ions held, on the structure from r²SCAN+rVV10", "program": "dft", "known_error": "In our tests of HSE06 on 19 crystals without moments, the electronic permittivity was typically 2% from the measured one, and at worst 35% too low."}, "notes": ["The indices and the reflectance, at normal incidence, hold well below the gap and above the vibrations, and the polarisability is by Clausius and Mossotti's relation. A single permittivity is a mean over directions, and the single index and the reflectance follow from the mean electronic permittivity. The principal indices are listed lowest first, and the birefringence is their spread.", "Tensors have x along a and y in the plane of a and b, and a Born tensor is that of the atom at its site's listed position, with a row for each direction of the field.", "The structure's stability wasn't tested in HSE06.", "The values leave out spin–orbit coupling.", "The remaining notes are on the crystal's structure and ground state.", "The gap in r²SCAN+rVV10 is typically 20 to 30% too narrow, by our tests."], "caution": "Some of these results are doubtful; see the notes after them.", "values": {"electronic_permittivity": 6.92, "refractive_index": 2.63, "principal_refractive_indices": [2.492, 2.671, 2.723], "birefringence": 0.23, "reflectance_below_the_gap": 0.202, "electronic_polarisability_Å3_per_formula_unit": 29.3, "electronic_permittivity_tensor": [[7.41, 0, 0], [0, 6.21, 0], [0, 0, 7.13]], "born_charges_e": [{"site": "Ba", "mean": 2.97, "tensor": [[2.92, 0, 0], [0, 3.67, 0], [0, 0, 2.31]]}, {"site": "La", "mean": 3.8, "tensor": [[4.43, 0, 0], [0, 2.14, 0.19], [0, 0.58, 4.82]]}, {"site": "Au", "mean": 0.65, "tensor": [[0.71, 0, 0], [0, 0.66, 0], [0, 0, 0.56]]}, {"site": "Te", "mean": -2.41, "tensor": [[-2.24, 0, 0], [0, -2.12, 0], [0, 0, -2.86]]}, {"site": "Se", "mean": -2.5, "tensor": [[-2.91, 0, 0], [0, -2.17, 0.28], [0, 0.39, -2.42]]}]}, "structure": {"cell": {"a": 4.371, "b": 14.642, "c": 11.563}, "sites": [["Ba", "4c", 0, 0.2272, 0.25], ["La", "4a", 0, 0, 0], ["Au", "4c", 0, 0.5272, 0.25], ["Te", "4c", 0, 0.9084, 0.25], ["Se", "8f", 0, 0.3656, 0.5664]], "relaxed_in": "r²SCAN+rVV10", "starting_structure": "a calculated one from the Open Quantum Materials Database"}, "ground_state": {"method": "r²SCAN+rVV10", "program": "dft", "energy_above_hull_meV_per_atom": 62, "magnetic_order": "none"}, "notes_on_the_results": {"notes": ["Those differ slightly, which adds to the error of any difference between the runs, and can by itself fail a check.", "The field's first k-mesh was too coarse, so HSE06's response is from a finer one.", "Where the gap without exact exchange is narrow or closed, as it is here, HSE06's electronic permittivity can be far off."]}, "run_times": {"this_property": ["HSE06 single point (12 atoms, 24 k-points): 16 s on 16 vCPUs (AMD EPYC).", "HSE06 DFPT permittivity and Born charges with their ground state (12 atoms, 24 k-points): 17 min on 32 vCPUs (Intel Xeon).", "r²SCAN DFPT permittivity and Born charges with their ground state (12 atoms, 24 k-points): 59 s on 16 vCPUs (AMD EPYC).", "r²SCAN DFPT permittivity and Born charges with their ground state (12 atoms, 80 k-points, further k-points of its own for the field's response): 63 s on 16 vCPUs (AMD EPYC).", "HSE06 DFPT permittivity and Born charges with their ground state (12 atoms, 96 k-points, further k-points of its own for the field's response): 8.1 min on 32 vCPUs (Intel Xeon).", "Together these used 14 vCPU-hours."]}}